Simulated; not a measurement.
{"formula": "Ga2O3", "space_group": "C2/m", "property": "point defect", "of": {"defect": "interstitial B"}, "method": {"name": "HSE06 supercell at one k-point, with the atoms relaxed from where r²SCAN left them after a search in PBEsol, and corrected for its size, with r²SCAN's changes of energy in a larger supercell of 160 atoms", "program": "VASP 6.6.1, with our DFT code for the band gap and the permittivities, and pydefect 0.10.1 for the correction", "known_error": "This sort of defect wasn't checked systematically, but donors' levels deeper than 0.1 eV were 0.3 eV from measured ones on average, and anion vacancies' 0.5 eV; those tests had no larger supercell and no relaxation in the hybrid. This method failed a later check on impurities of many sorts, though it would have passed without the cases in Ge. It missed 11 of 52 measured levels, and we allowed at most a fifth. With each missed one put at a band edge, it was off by 17% of the gap on average, and a guess of mid-gap by 24%. That leaves out 54 more, which it hadn't settled or hadn't been run for. Of the 33 in hosts other than Ge it missed 2, and was off by 9%, against that guess's 24%."}, "notes": ["Charges from +3 to +1 were calculated, in a supercell of 80 atoms whose images lie 9.5 Å apart. There, at one mean-value k-point, away from Γ, VASP relaxed 21 defect structures with PBEsol, and then, with r²SCAN, the best at each charge that the defect held. A relaxation stops, often at its first step in the second functional, once it is predicted to gain under 4 meV more in the first or 8 meV in the second, and that gain is counted. One that runs out of steps may have up to 50 meV left. The size correction (after Kumagai and Oba) uses a static permittivity of 10.0 to 12.4 by axis.", "Only its likeliest places were calculated, so a lower one may have been missed. Only the nearest neighbours are listed, so longer bonds may be left out.", "The remaining notes are on the crystal's structure and ground state.", "The gap in r²SCAN is typically 20 to 30% too narrow, by our tests."], "caution": "Some of these results are doubtful; see the notes after them.", "values": {"host_band_gap_eV": 4.21, "stable_charges": null, "transition_levels": [{"charges": "+3/+2", "above_valence_band_eV": null, "below_conduction_band_eV": null}, {"charges": "+2/+1", "above_valence_band_eV": null, "below_conduction_band_eV": null}, {"charges": "+1/0", "above_valence_band_eV": null, "below_conduction_band_eV": null}]}, "structure": {"cell": {"a": 12.255, "b": 3.039, "c": 5.808, "beta": 103.81}, "sites": [["Ga", "4i", 0.0905, 0, 0.2948], ["Ga", "4i", 0.3413, 0, 0.1855], ["O", "4i", 0.1642, 0, 0.6092], ["O", "4i", 0.1733, 0, 0.0635], ["O", "4i", 0.4963, 0, 0.7562]], "relaxed_in": "r²SCAN", "starting_structure": "a measured one from the Crystallography Open Database"}, "ground_state": {"method": "r²SCAN", "program": "our DFT code", "energy_above_hull_meV_per_atom": 0, "magnetic_order": "none"}, "notes_on_the_results": {"notes": ["VASP then relaxed the perfect cell and two of the defect's structures in HSE06, on the same lattice. The perfect cell's atoms moved by up to 0.01 Å, which gained 0.03 eV, and the defect's structures were given the same moves beforehand. The valence-band top is the perfect cell's highest level, moved by r²SCAN's step from its k-point to the true top. The gap of 4.21 eV is HSE06's by our DFT code on r²SCAN's structure, plus the 0.03 eV by which relaxing widened it at the cell's k-point.", "The study in r²SCAN has these doubts. No charge more negative than +1 was calculated. The defect may rearrange again to take more carriers, so which of those are stable isn't known. The hybrid started only from its structures, so a level beside a charge of 0 isn't settled here either.", "With r²SCAN, VASP also relaxed the states that are stable or nearly so in a larger supercell, of 160 atoms whose images lie 12.2 Å apart, and corrected them likewise. That changed their energies by −0.11 eV at +3 and −0.02 eV at +1. HSE06 wasn't run in that cell, and its energies at those charges are given the same changes.", "As the Fermi level rises through the gap, the defect's charge seems to go from +3 to +2, then +1, then 0. (+3/+2) isn't settled: at a charge of +2, no state was found that holds its electron, but with a calculated band mass of 0.26 free-electron masses that would be bound too tightly for a hydrogen-like model. Whatever that state's energy, the charges +3 and +1 cross 3.98 eV above the valence-band top and 0.23 eV below the conduction-band bottom. (+2/+1) isn't settled: at a charge of +2, no state was found that holds its electron, but with a calculated band mass of 0.26 free-electron masses that would be bound too tightly for a hydrogen-like model. The charge of +1 may not be stable at all, since the state at a charge of +2 may lie lower. (+1/0) is shallow: no supercell had that charge, and a hydrogen-like model with a calculated band mass of 0.26 free-electron masses binds it by roughly 0.03 eV. No negative state was found to be stable in the gap.", "Counting from the valence-band top, the study from r²SCAN's energies, in HSE06's gap of 4.18 eV on r²SCAN's structure, has (+3/+1) unsettled at 3.82 eV; (+1/0) shallow, about 0.03 eV from the conduction-band bottom by a hydrogen-like model. Not all of that study's levels are settled.", "At a charge of +3, it has 4 O at 1.48 to 1.51 Å. At a charge of +1, it has 3 O at 1.47 to 1.56 Å.", "The defect's own relaxation in HSE06 gained 0.07 eV at +3 and 0.05 eV at +1.", "No run was made at a charge of 0, so a deeper state there isn't ruled out. No run was made at a negative charge, since the search stops where PBEsol shows no level of the defect's own for more electrons, so such a state isn't ruled out.", "HSE06 often makes so wide a gap too narrow, by a few tenths of an eV or, in the widest, by over 2 eV, so levels may lie further from one edge or both than is given, and one just inside the true gap may be missed.", "This defect has settled charges or levels only in r²SCAN, so no other functional confirms them.", "Across a series of dopants between the atoms in this crystal, r²SCAN, HSE06 and DD-RSH-CAM mostly agree on the trend of the levels that all three give as values. Among 9 dopants, 30 pairs of those levels have the same charges and lie at least 5% of the gap apart in some functional, and all three put 28 of these pairs in the same order. That leaves out any level that one of them doesn't settle, on which they may agree less. On whether a dopant can turn positive, negative, both or neither anywhere in the gap, they agree for 9 of the 9 whose stable charges all three give."]}, "run_times": {"this_property": ["Our DFT code, r²SCAN single point (10 atoms, 96 k-points): 14 s on 4 vCPUs (Intel Xeon).", "Our DFT code, HSE06 single point with band energies (10 atoms, 72 k-points, bands at 5 k-points): 32 s on 16 vCPUs (Intel Xeon).", "Our DFT code, r²SCAN single point with band energies (10 atoms, 200 k-points, bands at 4 k-points): 5 s on 4 vCPUs (Intel Xeon).", "Our DFT code, r²SCAN DFPT Γ-point phonons, permittivity and Born charges with their ground state (10 atoms, 96 k-points, further k-points of its own for the field's response): 20 s on 16 vCPUs (Intel Xeon).", "pydefect, finite-size charge corrections, 27 runs: 1 to 3 s each on 4 vCPUs (AMD EPYC), summing to 56 s.", "Its runs, timed or not, include those on the perfect crystal, and the semilocal search for the defect's structures."]}}